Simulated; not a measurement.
{"material": "amorphous SiZrO₄ on InGaSb₂", "family": "amorphous insulators on silicon, germanium and other cubic channels", "design": {"channel": "InGaSb2", "host": "Si", "guest": "Zr", "share": 0.5, "nitrogen": 0}, "what": "one cell of amorphous SiZrO₄", "formula": "Zr18O72Si18", "method": "Quenched from the melt with the learned potential PET-MAD, which also gave the vibrations, and relaxed with its cell in r²SCAN (our DFT code). The gap with vibrations is from one snapshot, so its difference from the gap at rest is noisy. A gap is at Γ. It passes over one filled level for every 20 anions, and up to as many empty ones that are spread over fewer than ten atoms. The optical permittivity is from r²SCAN in VASP.", "check_against_measurements": {"summary": "This method failed its check, against internal photoemission from one group on 12 channels and photoemission from seven groups on silicon. Between channels, a change in the insulator's conduction edge over the channel's valence edge was 0.68 eV off (root mean square), where 0.5 was allowed and predicting no change gives 0.70. A change of insulator was 0.69 eV off for electrons, against 0.64, and 0.87 for holes, against 0.92. Without silica, both were about twice as far off as predicting no change. Against internal photoemission, the conduction edges of insulators other than silica lay 0.5 eV too low on silicon, on average, and 0.5 eV too high on germanium. Barriers for holes were 0.7 eV too high on average, and Al₂O₃'s and HfO₂'s on silicon 0.9 to 2.3 eV too high. Nine of the alloy channels weren't compared, SiGe among them. The channel's gap, which the barrier for electrons subtracts, is unchecked, as are the density, the permittivity and the bonds.", "properties": {}}, "caveats": ["By our own rule, a cell is partly crystallised if its cations' strongest Bragg peak is over half a perfect crystal's. Glassy ones have 0.15 to 0.4 of it, and some lie between.", "The hybrid's gaps of these glasses can miss those of real films by about 2 eV either way. Silica's is 9.9 eV against a measured 8.9 (Afanas'ev and Stesmans, 2000)."], "quench_ps": 13.8, "partly_crystallised": false, "density_g_cm3": 3.201, "optical_permittivity_zz": 2.848, "gap_ev": {"r2scan": 4.648, "hse06": 5.776, "dielectric_dependent_pbe0": 7.546, "dielectric_dependent_pbe0_with_vibrations": 7.42}, "cations": {"Si": {"anions_around": 4.0, "median_bond_angstrom": 1.622}, "Zr": {"anions_around": 5.611, "median_bond_angstrom": 2.083}}, "largest_force_left_ev_angstrom": 0.029, "structure_from_learned_potential": {"lattice_angstrom": [[11.956, 0.0, 0.0], [0.0, 11.956, 0.0], [0.0, 0.0, 11.956]], "sites_fractional": [["O", 0.9227, 0.4114, 0.2987], ["O", 0.6936, 0.9652, 0.2025], ["Si", 0.8261, 0.1162, 0.9398], ["O", 0.2535, 0.1714, 0.1218], ["O", 0.3901, 0.1575, 0.721], ["O", 0.6403, 0.6394, 0.9573], ["O", 0.2671, 0.9031, 0.0655], ["O", 0.9213, 0.0772, 0.0374], ["O", 0.8492, 0.1445, 0.2793], ["Zr", 0.6837, 0.3602, 0.7138], ["O", 0.5911, 0.0978, 0.3794], ["Zr", 0.8805, 0.8711, 0.8207], ["O", 0.8456, 0.8568, 0.9984], ["O", 0.1015, 0.1441, 0.3153], ["O", 0.8881, 0.0553, 0.5903], ["O", 0.8564, 0.7166, 0.5365], ["O", 0.0403, 0.5219, 0.1527], ["O", 0.9702, 0.238, 0.7024], ["Zr", 0.785, 0.3815, 0.9851], ["O", 0.8043, 0.8998, 0.4173], ["O", 0.0665, 0.6882, 0.5322], ["O", 0.4128, 0.3177, 0.0192], ["Zr", 0.186, 0.5292, 0.8332], ["Si", 0.0928, 0.6142, 0.0698], ["Zr", 0.3411, 0.0144, 0.172], ["Si", 0.2716, 0.1299, 0.7795], ["O", 0.7581, 0.2241, 0.6647], ["O", 0.8504, 0.244, 0.9083], ["Zr", 0.7382, 0.0406, 0.338], ["O", 0.6212, 0.7928, 0.0875], ["Zr", 0.9934, 0.894, 0.0575], ["Zr", 0.1622, 0.8605, 0.7651], ["Zr", 0.5804, 0.2258, 0.998], ["Si", 0.4886, 0.1877, 0.3833], ["Si", 0.0934, 0.2939, 0.7038], ["O", 0.175, 0.1858, 0.7044], ["O", 0.1216, 0.3779, 0.8042], ["O", 0.9516, 0.6038, 0.7071], ["O", 0.9063, 0.3253, 0.1002], ["Si", 0.7387, 0.7304, 0.6211], ["O", 0.6692, 0.3168, 0.0919], ["O", 0.6418, 0.6914, 0.5335], ["Zr", 0.3108, 0.7582, 0.0002], ["Si", 0.6414, 0.5524, 0.486], ["O", 0.461, 0.7926, 0.9262], ["O", 0.2193, 0.7349, 0.8605], ["O", 0.8205, 0.7274, 0.2054], ["Si", 0.8411, 0.592, 0.789], ["Si", 0.5407, 0.7159, 0.0028], ["O", 0.547, 0.3077, 0.3535], ["Si", 0.9564, 0.6235, 0.5731], ["O", 0.385, 0.1626, 0.2956], ["O", 0.0011, 0.8643, 0.6896], ["Si", 0.3375, 0.2032, 0.018], ["O", 0.6376, 0.331, 0.8786], ["O", 0.8944, 0.2444, 0.4951], ["O", 0.6109, 0.7926, 0.3078], ["O", 0.2335, 0.9695, 0.293], ["Zr", 0.7843, 0.6882, 0.0419], ["Zr", 0.9741, 0.1633, 0.179], ["O", 0.0352, 0.7368, 0.0895], ["O", 0.0782, 0.3028, 0.189], ["O", 0.2292, 0.7894, 0.6277], ["O", 0.539, 0.3061, 0.6697], ["O", 0.4738, 0.9221, 0.1945], ["O", 0.5209, 0.5143, 0.4369], ["Zr", 0.7565, 0.7318, 0.3509], ["Si", 0.9845, 0.4039, 0.1804], ["O", 0.1451, 0.3746, 0.3874], ["O", 0.0485, 0.9496, 0.4266], ["O", 0.4781, 0.4724, 0.2159], ["O", 0.438, 0.1108, 0.0383], ["O", 0.2009, 0.5678, 0.6648], ["Zr", 0.9835, 0.3716, 0.4453], ["O", 0.2641, 0.6078, 0.4741], ["Si", 0.5964, 0.8702, 0.1983], ["Si", 0.1991, 0.6708, 0.5733], ["O", 0.336, 0.3515, 0.6166], ["Si", 0.4256, 0.2506, 0.6277], ["O", 0.442, 0.6529, 0.074], ["Si", 0.8781, 0.1887, 0.6172], ["O", 0.3212, 0.5121, 0.9177], ["O", 0.438, 0.1866, 0.5091], ["O", 0.8079, 0.4655, 0.8196], ["O", 0.2281, 0.6294, 0.0901], ["Zr", 0.2483, 0.4411, 0.5112], ["O", 0.2612, 0.4043, 0.167], ["O", 0.7258, 0.5718, 0.3823], ["Zr", 0.3707, 0.4863, 0.0826], ["O", 0.0401, 0.8938, 0.8974], ["O", 0.8452, 0.0277, 0.8374], ["O", 0.9304, 0.5114, 0.5106], ["O", 0.8615, 0.6922, 0.8783], ["O", 0.3508, 0.3874, 0.379], ["O", 0.2479, 0.997, 0.7851], ["O", 0.7705, 0.8502, 0.6737], ["Si", 0.4787, 0.4256, 0.3407], ["O", 0.2695, 0.1848, 0.9034], ["O", 0.0283, 0.985, 0.2046], ["Si", 0.108, 0.0071, 0.3185], ["O", 0.735, 0.6388, 0.7176], ["O", 0.6833, 0.4711, 0.5837], ["O", 0.6961, 0.1059, 0.9794], ["Zr", 0.2366, 0.2828, 0.2704], ["O", 0.1032, 0.3642, 0.5866], ["O", 0.825, 0.5326, 0.0494], ["Zr", 0.9313, 0.9103, 0.5374], ["O", 0.0704, 0.5714, 0.9437]]}, "structure_after_r2scan": {"lattice_angstrom": [[12.092, -0.155, -0.11], [-0.155, 11.67, 0.081], [-0.11, 0.081, 12.134]], "sites_fractional": [["O", 0.9295, 0.4106, 0.3004], ["O", 0.6783, 0.9727, 0.213], ["Si", 0.8286, 0.1156, 0.9394], ["O", 0.2556, 0.1704, 0.1235], ["O", 0.387, 0.1596, 0.7214], ["O", 0.6354, 0.6658, 0.941], ["O", 0.2538, 0.9089, 0.0693], ["O", 0.9251, 0.0791, 0.0359], ["O", 0.849, 0.1414, 0.2788], ["Zr", 0.6865, 0.3564, 0.7163], ["O", 0.5873, 0.0974, 0.3875], ["Zr", 0.8877, 0.8731, 0.8168], ["O", 0.8567, 0.8597, 0.9949], ["O", 0.1007, 0.1433, 0.3152], ["O", 0.8838, 0.05, 0.5894], ["O", 0.8607, 0.7115, 0.5373], ["O", 0.0403, 0.528, 0.1541], ["O", 0.9692, 0.234, 0.6983], ["Zr", 0.7836, 0.3803, 0.9872], ["O", 0.8005, 0.8966, 0.4157], ["O", 0.0675, 0.6891, 0.5362], ["O", 0.4182, 0.3195, 0.0258], ["Zr", 0.1853, 0.5306, 0.8337], ["Si", 0.0974, 0.6148, 0.0666], ["Zr", 0.3359, 0.012, 0.1818], ["Si", 0.2741, 0.1308, 0.7852], ["O", 0.7571, 0.2182, 0.6676], ["O", 0.8528, 0.2474, 0.9089], ["Zr", 0.7339, 0.0443, 0.3458], ["O", 0.6175, 0.8029, 0.0871], ["Zr", 0.0058, 0.8996, 0.0516], ["Zr", 0.1631, 0.8611, 0.7632], ["Zr", 0.5826, 0.2153, 0.9986], ["Si", 0.4856, 0.1861, 0.388], ["Si", 0.0931, 0.2894, 0.7023], ["O", 0.172, 0.1794, 0.7131], ["O", 0.1185, 0.3773, 0.7995], ["O", 0.9543, 0.6025, 0.7098], ["O", 0.9027, 0.3279, 0.105], ["Si", 0.7445, 0.7269, 0.6169], ["O", 0.6702, 0.309, 0.0924], ["O", 0.6479, 0.6886, 0.5298], ["Zr", 0.3084, 0.769, 0.0001], ["Si", 0.645, 0.5479, 0.4849], ["O", 0.4544, 0.8177, 0.9302], ["O", 0.2182, 0.7345, 0.8615], ["O", 0.814, 0.7311, 0.1984], ["Si", 0.8444, 0.5913, 0.7885], ["Si", 0.5374, 0.7337, 0.9952], ["O", 0.5419, 0.3096, 0.3531], ["Si", 0.9595, 0.6196, 0.5768], ["O", 0.3816, 0.1578, 0.3015], ["O", 0.0045, 0.865, 0.6868], ["Si", 0.3408, 0.2028, 0.0234], ["O", 0.6393, 0.3245, 0.8804], ["O", 0.8848, 0.2422, 0.4948], ["O", 0.6074, 0.7805, 0.3032], ["O", 0.2273, 0.9626, 0.2974], ["Zr", 0.7776, 0.699, 0.0354], ["Zr", 0.9712, 0.1617, 0.1801], ["O", 0.0462, 0.7411, 0.083], ["O", 0.0782, 0.3042, 0.1867], ["O", 0.2316, 0.7945, 0.629], ["O", 0.5408, 0.3057, 0.6713], ["O", 0.4626, 0.9106, 0.1969], ["O", 0.5222, 0.5158, 0.4371], ["Zr", 0.7554, 0.7295, 0.3432], ["Si", 0.9859, 0.4057, 0.1824], ["O", 0.1458, 0.3729, 0.3861], ["O", 0.0432, 0.9463, 0.4254], ["O", 0.4756, 0.481, 0.2179], ["O", 0.4369, 0.1072, 0.0463], ["O", 0.2015, 0.5679, 0.6658], ["Zr", 0.986, 0.3654, 0.4457], ["O", 0.2612, 0.6126, 0.4759], ["Si", 0.5875, 0.8683, 0.2013], ["Si", 0.1994, 0.6735, 0.575], ["O", 0.3404, 0.3554, 0.6141], ["Si", 0.4263, 0.2521, 0.6278], ["O", 0.4427, 0.6582, 0.0611], ["Si", 0.8731, 0.1852, 0.6166], ["O", 0.3178, 0.5059, 0.9173], ["O", 0.4366, 0.1867, 0.5117], ["O", 0.8094, 0.4624, 0.8217], ["O", 0.2319, 0.6307, 0.0863], ["Zr", 0.2496, 0.4414, 0.5087], ["O", 0.2627, 0.4052, 0.165], ["O", 0.7279, 0.5663, 0.3825], ["Zr", 0.3722, 0.4878, 0.0804], ["O", 0.045, 0.8994, 0.8909], ["O", 0.8471, 0.0299, 0.8366], ["O", 0.9359, 0.5027, 0.5176], ["O", 0.8622, 0.6948, 0.8748], ["O", 0.3489, 0.3898, 0.3773], ["O", 0.2566, 0.9935, 0.7953], ["O", 0.7798, 0.849, 0.6675], ["Si", 0.476, 0.4295, 0.3402], ["O", 0.2773, 0.1871, 0.9065], ["O", 0.027, 0.9826, 0.2042], ["Si", 0.1044, 0.0028, 0.3188], ["O", 0.7402, 0.6328, 0.7128], ["O", 0.6871, 0.464, 0.5812], ["O", 0.7008, 0.1001, 0.9792], ["Zr", 0.2346, 0.2841, 0.2707], ["O", 0.1087, 0.3543, 0.5827], ["O", 0.813, 0.5391, 0.0433], ["Zr", 0.9297, 0.9051, 0.5365], ["O", 0.0719, 0.5662, 0.9448]]}, "run_times": ["r²SCAN and HSE06 on the channel's crystal in our DFT code (8 atoms): 296 s on 16 vCPUs (Intel Xeon).", "melt, quench and vibrations of the glass with PET-MAD, 6 runs (108 atoms): 3,154 to 3,234 s each on 4 vCPUs (AMD EPYC).", "r²SCAN relaxation of the glass in our DFT code, 6 runs (108 atoms): 109 to 678 s each on 16 vCPUs (AMD EPYC, Intel Xeon).", "levels of the glass in our DFT code, once with HSE06 and twice with dielectric-dependent PBE0, 6 runs (108 atoms): 219 to 726 s each on 16 vCPUs (AMD EPYC, Intel Xeon).", "melt and quench of the insulator on the channel with PET-MAD, 10 runs (274 atoms): 768 to 1,519 s each on 16 vCPUs (AMD EPYC, Intel Xeon).", "r²SCAN relaxation of the stack in our DFT code, 10 runs (274 atoms): 313 to 685 s each on 16 vCPUs (AMD EPYC, Intel Xeon)."]}